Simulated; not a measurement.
{"formula": "Sn(PF6)F", "space_group": "P1", "property": "point defect", "of": {"defect": "O on F's site", "site": ["F", "1a", 0.0279, 0.9495, 0.4279]}, "method": {"name": "r²SCAN+rVV10 supercell at one k-point, searched from several starting structures in PBEsol, relaxed in VASP, given its energies by single points in our DFT code, corrected for its size, and set against HSE06's band edges", "program": "VASP 6.6.1 for the supercells' structures, with our DFT code for their energies, our DFT code for the band edges and the permittivity, and pydefect 0.10.1 for the correction", "known_error": "Twenty-four acceptors' levels were 0.26 eV from measured ones on average, and mostly too deep; formation energies were 0.5 eV off for Schottky and Frenkel pairs, nearly all in halides, and a like calculation of neutral oxygen vacancies was 0.8 eV off. All those tests but the oxygen vacancies' had VASP's energies for the supercells, and not our DFT code's. The cells weren't relaxed again in our DFT code, which would usually change the energies only slightly. A capture's relaxation and emission peak are more sensitive to that."}, "notes": ["The remaining notes are on the crystal's structure and ground state.", "The gap of a halide in r²SCAN+rVV10 is typically 25 to 35% too narrow, by our tests."], "caution": "Some of these results are doubtful; see the notes after them.", "values": {"host_band_gap_eV": 6.24, "stable_charges": [1, 0, -1], "transition_levels": [{"charges": "+1/0", "above_valence_band_eV": 1.44, "below_conduction_band_eV": 4.8}, {"charges": "0/-1", "above_valence_band_eV": 1.5, "below_conduction_band_eV": 4.74}], "formation_energy_with_fermi_level_at_valence_band_top_eV": {"+1": null, "0": 2.3, "-1": 3.8}, "formation_energy_with_fermi_level_in_mid_gap_eV": 0.68, "growth_for_these_energies": {"favours_the_defect": "most", "chemical_potentials_from_elements_at_0_K_eV": {"O": -2.32, "F": -2.87}, "in_equilibrium_with": ["solid PF₅ from the Materials Project", "solid SnF₃ (structure by analogy)", "solid SnP₂O₆F₂ from OQMD"]}, "unpaired_electrons": {"+1": null, "0": 1, "-1": 0}, "capture_of_a_carrier": {"charge_before": 0, "captures": "electron", "zero_phonon_line_eV": 4.75, "relaxation_energy_eV": 1.85, "mean_phonon_energy_meV": 57, "huang_rhys_factor": null, "classical_barrier_to_nonradiative_capture_eV": null, "emission_peak_if_radiative_eV": 2.9, "emission_width_at_300_K_eV": 0.85}}, "structure": {"cell": {"a": 4.697, "b": 6.998, "c": 7.218, "alpha": 105.32, "beta": 103.42, "gamma": 90.5}, "sites": [["Sn", "1a", 0, 0, 0], ["Sn", "1a", 0.3491, 0.6933, 0.597], ["P", "1a", 0.5954, 0.5394, 0.0864], ["P", "1a", 0.887, 0.158, 0.5167], ["F", "1a", 0.0279, 0.9495, 0.4279], ["F", "1a", 0.0847, 0.1621, 0.7375], ["F", "1a", 0.1533, 0.2774, 0.4795], ["F", "1a", 0.3365, 0.4197, 0.1269], ["F", "1a", 0.3923, 0.5331, 0.8649], ["F", "1a", 0.4656, 0.7466, 0.1751], ["F", "1a", 0.5396, 0.9243, 0.868], ["F", "1a", 0.627, 0.0338, 0.5547], ["F", "1a", 0.6955, 0.1438, 0.2962], ["F", "1a", 0.7233, 0.3342, 0.9894], ["F", "1a", 0.7583, 0.3624, 0.6064], ["F", "1a", 0.8007, 0.5497, 0.301], ["F", "1a", 0.8573, 0.6612, 0.0399], ["F", "1a", 0.986, 0.7701, 0.7274]], "relaxed_in": "r²SCAN+rVV10", "starting_structure": "a guess, made by putting other elements into another crystal's structure, and relaxing or resizing it with learned potentials"}, "ground_state": {"method": "r²SCAN+rVV10", "program": "our DFT code", "energy_above_hull_meV_per_atom": 0, "magnetic_order": "none"}, "notes_on_the_results": {"notes": ["Charges from +1 to −1 were calculated, in a supercell of 90 atoms whose images lie 10.4 Å apart. There, at one mean-value k-point, away from Γ, VASP relaxed twelve defect structures with PBEsol, and then, with r²SCAN+rVV10, the best at each charge that the defect held. A relaxation stops, often at its first step in the second functional, once it is predicted to gain under 4 meV more in the first or 8 meV in the second, and that gain is counted. One that runs out of steps may have up to 50 meV left. The size correction (after Kumagai and Oba) uses a static permittivity of 10.9 to 17.9 by axis. Of three sites it is on the one that is lowest at a charge of −1, by 0.20 and 0.22 eV in PBEsol. Its other charges were started only there, and on another site its levels may differ. Of the 14 sites that F has, only three were calculated.", "Aligned by the mean electrostatic potential, HSE06's valence-band top lies 0.47 eV below r²SCAN+rVV10's, and its conduction-band bottom 0.40 eV above r²SCAN+rVV10's, whose gap is 5.38 eV with the supercell's settings. These values leave out spin–orbit coupling, which narrows the ground state's gap by 0.05 eV. Unless it is said below, a deep level stays put while those edges move, so its depth changes by that edge's shift.", "The formation energies and levels are from single points in our DFT code with r²SCAN+rVV10, at the same k-point, on the structures that VASP relaxed: the perfect cell's and the defect's at charges of +1, 0 and −1. The elements' energies are our DFT code's too, as the chemical potentials are. The structures, the spins, the orbitals that decide which states count and the relaxation that follows a capture are VASP's. So are r²SCAN's own gap and band edges above, and the energy by which the perfect crystal traps a carrier, which therefore compares only roughly with the energies here.", "At a charge of −1, it has 1 P at 1.62 Å and 1 Sn at 2.19 Å, where F had 1 P at 1.64 Å. At a charge of 0, with one unpaired electron and 56% of the atoms' spin on one Sn, it has 1 P at 1.66 Å and 1 Sn at 2.01 Å, where F had 1 P at 1.64 Å, and lies 0.3 Å off the site, and one Sn atom has moved 0.9 Å towards the defect's site. At a charge of +1, it has 1 P at 1.64 Å and 1 Sn at 1.96 Å, where F had 1 P at 1.64 Å, and lies 0.3 Å off the site, and one Sn atom has moved 1.6 Å towards the defect's site.", "At a charge of 0 the defect can capture an electron from the conduction-band bottom, which frees 4.75 eV. The atoms then move, by 7.0 amu^½ Å in mass-weighted distance, and give 1.85 eV to phonons, so the emission peaks at 2.90 eV. Of that relaxation, 0.62 eV is the correction for the cell's size, mostly for the ions' polarisation beyond it. The motion and its forces are only those within the cell. By the forces that set off that motion, the phonons' mean energy is 57 meV. That makes the band 0.77 eV wide at half its height in the cold, and 0.85 eV at 300 K. The classical barrier to capture and the Huang–Rhys factor are too sensitive to the small forces that were left on the initial structure to be given. Any error in HSE06's gap passes into these energies. Stiff modes rule the phonons' mean energy, and far softer ones the atoms' motion, so a Huang–Rhys factor made from that energy couldn't be trusted. The electron is taken from its band's edge, though by this method it first traps itself in this crystal, by 1.26 eV, which would lower the zero-phonon line by as much. In our tests in GaN, this method's emission peaks were 0.15 to 0.9 eV too low.", "F₂ and O₂ are taken as no richer than at 1000 K and 1 bar, and all else is at 0 K. With the Fermi level less than 2.44 eV below the conduction-band bottom its energy is below zero, so it would form until it had pushed the Fermi level back.", "By this method, the last hole at a charge of +1 is bound hardly more deeply, if at all, than one that traps itself in the perfect crystal, which gains 1.52 eV with its self-interaction avoided. So it may belong or pass to the host, and that charge may not be stable. The charge 0 is stable by only 0.03 eV, which is within this method's error, so it may not be stable at all. Only the nearest neighbours are listed, so longer bonds may be left out. HSE06 often makes so wide a gap too narrow, by a few tenths of an eV or, in the widest, by over 2 eV, so levels may lie further from one edge or both than is given, and one just inside the true gap may be missed. The edges' error also passes into the formation energies of charged states, and of those with a shallow or localised carrier.", "With two or more holes, this defect may have a lower structure than the search found, since the atoms around it can then bond or move in more ways than were tried. So the values that this is likeliest to change aren't given, and the others are for the structures that were found."]}, "run_times": {"this_property": ["Our DFT code, r²SCAN single point (18 atoms, 45 k-points): 16 s on 4 vCPUs (AMD EPYC).", "Our DFT code, r²SCAN single point (18 atoms, 200 k-points): 14 s on 16 vCPUs (AMD EPYC).", "Our DFT code, r²SCAN single point with band energies, 3 runs (18 atoms, 45 k-points): from 6 s (bands at 30 k-points) to 20 s (bands at 170 k-points) on 16 vCPUs, summing to 37 s.", "Our DFT code, HSE06 single point with band energies (18 atoms, 36 k-points, bands at 2 k-points): 2.1 min on 16 vCPUs (Intel Xeon).", "Our DFT code, r²SCAN single point with band energies (18 atoms, 96 k-points, bands at 4 k-points): 6 s on 16 vCPUs (AMD EPYC).", "Our DFT code, r²SCAN DFPT Γ-point phonons, permittivity and Born charges with their ground state (18 atoms, 45 k-points, further k-points of its own for the field's response): 96 s on 16 vCPUs (Intel Xeon).", "pydefect, finite-size charge corrections, 13 runs: 2 to 3 s each on 4 vCPUs, summing to 33 s.", "Our DFT code, r²SCAN+rVV10 single point, 4 runs (90 atoms, 1 k-point): from 37 s (charged cell) to 84 s (spin-polarised) on 4 vCPUs (Intel Xeon), summing to 3.6 min.", "Our DFT code, r²SCAN+rVV10 single point with band energies (18 atoms, 96 k-points, bands at 4 k-points): 56 s on 4 vCPUs (Intel Xeon).", "Its runs, timed or not, include those on the perfect crystal, and any on an element, but not those behind its hull of competing phases."]}}